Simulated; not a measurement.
{"fragment": "CH3", "formula": "CH3", "face": "Rh(100)", "about": "Part of a network of reactions for the thermal atomic layer deposition of Rh on itself. The slab was cut from the crystal at rev-vdW-DF2's lattice (a = 3.811 Å), and is 7.6 Å thick, with its lowest 60% of atoms held. In rev-vdW-DF2 its surface energy is 14% above that of the lowest face that was tried, (111). In rev-vdW-DF2's tests of this slab with Cl, CO and an adatom, a finer k-mesh than the energies' moved an energy of adsorption by up to 0.01 eV (0.6%), a wider cell (where the site was the same) by 0.007 eV (0.4%), and more held layers by 0.02 eV (1.1%), where the percentages are of those energies' mean size.", "method": "Plane-wave PAW DFT. rev-vdW-DF2 made the structures and vibrations, from starts that learned potentials proposed, and r²SCAN+rVV10, optB88-vdW and RPBE are single points on those structures. optB88-vdW is close kin to rev-vdW-DF2, so their agreement shows little, and RPBE has no dispersion, so it binds large fragments too weakly. A star marks what is adsorbed. Each fragment is alone in its cell on a clean face, where a film that grows is crowded and rough. Energies are electronic, with no zero-point energy unless they say so. The slab is Rh80, with its lowest 48 atoms held, in a cell of 1.16 nm² by 22.5 Å, with a dipole correction. Its k-mesh is 2×2 shifted for structures and 3×3 for energies, which are extrapolated from a Gaussian smearing of 0.2 eV. Each energy had a search for lower electronic states. rev-vdW-DF2's also tested for a magnet, and the other methods have spin only where it found one. Free molecules and solids were relaxed in rev-vdW-DF2 too, in cells and meshes of their own, and each method has one cutoff for them and the slab. Atoms count as bonded within 1.22 times the sum of their covalent radii plus 0.1 Å, and hollows of different stacking aren't told apart. Wavenumbers are with the slab held still, so by the reduced mass the stretch of a bond to one of its atoms is too low, by up to about half where that atom is much the lighter.", "search": "The learned potential PET-MAD relaxed 32 starts, which were made by docking it at random sites. It then tried 16 changes to the lowest. Another learned potential relaxed 96 more starts. DFT relaxed 3 of the proposed structures.", "known_errors": ["Against 9 binding energies of H, O and small molecules on Ru, Rh and Ir, derived from measurements, the mean absolute error was 0.33 eV (29% of the mean size) in rev-vdW-DF2, 0.49 (43%) in r²SCAN+rVV10, 0.33 (29%) in optB88-vdW and 0.29 (25%) in RPBE. In rev-vdW-DF2, all of them were too strong. RPBE's error is mostly that of NH₃ and two alkanes, which it binds too weakly or not at all. In rev-vdW-DF2, 7 differences between them of over 0.2 eV (0.61 on average) were 25% off, and 100% had the right sign. So rev-vdW-DF2 missed our pass mark (0.2 eV and 25%, with differences under 50% off and 85% right in sign). Trends between faces are barely tested. No measured case had a halogen, a precursor or a large ligand, or was on Mo or a compound.", "A random 75 early fragments were searched again, about three times as hard and from another seed. In rev-vdW-DF2 that found a state over 0.1 eV lower (3% of a mean formation energy) in 6 of them, by at most 0.8 eV. The larger ones among them had had about 50 to 65 starts on PET-MAD, where later ones have 112."], "adsorption_energy_eV": {"reaction": "CH3(g) → CH3*", "unpaired_electrons_in_the_gas": 1, "rev-vdW-DF2": -2.21, "r²SCAN+rVV10": -2.2, "optB88-vdW": -2.13, "RPBE": -1.59, "range": "0.62 eV, 31% of their mean size (0.08 eV without RPBE)", "signs": "agree"}, "formation_energy_eV": {"reaction": "CH4(g) → CH3* + 0.5 H2(g)", "rev-vdW-DF2": 0.25, "r²SCAN+rVV10": 0.15, "optB88-vdW": 0.28, "RPBE": 0.78, "range": "0.63 eV, 173% of their mean size (0.13 eV without RPBE)", "signs": "agree"}, "desorption": {"about": "Whole, by detailed balance with an ideal gas, assuming that every collision sticks with no barrier, on 15 sites a nm². It may react sooner. The adsorbate's atoms vibrate harmonically on a rigid slab, with imaginary modes and those under 50 cm⁻¹ raised to that, which understates the entropy of what is loosely bound.", "°C": [200, 300, 400], "rev-vdW-DF2_zero_point_change_on_adsorbing_eV": 0.1, "free_energy_of_adsorption_at_10_Pa_eV": {"rev-vdW-DF2": [-1.01, -0.77, -0.54], "r²SCAN+rVV10": [-1.0, -0.76, -0.52], "optB88-vdW": [-0.93, -0.69, -0.46], "RPBE": [-0.39, -0.15, 0.09]}, "log10_rate_constant_per_s": {"rev-vdW-DF2": [-6.4, -2.5, 0.2], "r²SCAN+rVV10": [-6.3, -2.4, 0.3], "optB88-vdW": [-5.6, -1.8, 0.8], "RPBE": [0.2, 3.0, 4.9], "range": [6.6, 5.5, 4.7], "range_without_RPBE": [0.8, 0.7, 0.6]}}, "in_rev-vdW-DF2": {"bonded": "C to 2 Rh; H to 1 Rh", "bonds_to_the_slab_Å": {"C1–Rh(s)": [2.1, 2.35], "H3–Rh(s)": [1.91]}, "own_bonds_Å": {"C1–H2": 1.1, "C1–H3": 1.16, "C1–H4": 1.1}, "bader_charge_e": -0.17, "bader_charges_e": {"C1": -0.25, "H2": 0.04, "H3": -0.0, "H4": 0.04}, "work_function_eV": {"clean": 5.37, "with_it": 5.13}, "d_band_centre_of_the_bonded_atoms_when_clean_eV": -1.69, "largest_move_of_a_slab_atom_Å": 0.08, "wavenumbers_cm-1": "107 181 220 420 620 658 1227 1231 1387 2381 2937 3013", "poses_and_their_eV_above_it_on_the_structures_mesh": [["C to 2 Rh; H to 1 Rh", 0.0], ["C to 1 Rh", 0.08]], "structure_Å": "C1 0.00 0.00 1.83; H2 0.31 0.91 2.37; H3 -1.15 0.00 1.94; H4 0.31 -0.91 2.36; Rh(s) -1.57 0.00 0.08; Rh(s) 1.13 0.00 0.06"}, "run_times": ["a search for a fragment's poses with the learned potential PET-MAD (84 atoms): 176 s on 16 vCPUs (Intel Xeon).", "relaxations with a learned potential, and not DFT (84 atoms): 10 s on one shared H100.", "rev-vdW-DF2 relaxation of a slab, 4 runs (80 to 84 atoms): 67 to 176 s each on 16 vCPUs (AMD EPYC, Intel Xeon).", "rev-vdW-DF2 single point on a slab, with a search for lower electronic states, 4 runs (80 to 84 atoms): 26 to 531 s each on 16 vCPUs (AMD EPYC).", "r²SCAN+rVV10 single point on a slab, with a search for lower electronic states, 2 runs (80 to 84 atoms): 171 to 309 s each on 16 vCPUs (AMD EPYC, Intel Xeon).", "optB88-vdW single point on a slab, with a search for lower electronic states, 2 runs (80 to 84 atoms): 98 to 107 s each on 16 vCPUs (Intel Xeon).", "RPBE single point on a slab, with a search for lower electronic states, 2 runs (80 to 84 atoms): 41 to 100 s each on 16 vCPUs (Intel Xeon).", "rev-vdW-DF2 force constants of an adsorbate by finite differences in the DFT code (84 atoms): 797 s on 16 vCPUs (AMD EPYC)."]}